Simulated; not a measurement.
{"formula": "Hf2InC", "space_group": "P6_3/mmc", "property": "plasma frequency and Fermi velocity", "method": {"name": "r²SCAN", "program": "The DFT code and BoltzTraP2 26.3.1", "known_error": "In our tests on 28 metals, its plasma frequencies missed the measured ones by 13% in the median and were mostly too high, most of all in the magnets Fe and FeSn, at 1.7 and 2.6 times the measured."}, "notes": ["BoltzTraP2 interpolated the bands from 320 irreducible k-points. The sums over the Fermi surface are at 300 K, without spin–orbit coupling. The plasma frequency is Drude's, unscreened. All electrons are taken to have one mean free path λ, which isn't calculated. Correlations that make electrons heavier are left out."], "values": {"plasma_frequency_eV": 4.21, "rms_fermi_velocity_1e5_m_per_s": 7.15, "resistivity_times_mean_free_path_1e-16_ohm_m2": 20.3, "lowest_plasma_frequency_eV": 2.07, "highest_plasma_frequency_eV": 4.94, "resistivity_times_mean_free_path_along_best_axis_1e-16_ohm_m2": 15.1, "resistivity_times_mean_free_path_along_worst_axis_1e-16_ohm_m2": 67.7}, "structure": {"cell": {"a": 3.315, "c": 14.784}, "sites": [["Hf", "4f", "1/3", "2/3", 0.5825], ["In", "2c", "1/3", "2/3", 0.25], ["C", "2a", 0, 0, 0]], "relaxed_in": "r²SCAN", "starting_structure": "a calculated one from the Materials Project"}, "ground_state": {"method": "r²SCAN", "program": "dft", "energy_above_hull_meV_per_atom": 0, "magnetic_order": "none"}, "notes_on_the_results": {"notes": ["The plasma frequency is 4.94 eV in the ab plane and 2.07 along c, with a root mean square of 4.21.", "The resistivity times λ is 15.1 × 10⁻¹⁶ Ω m² in the ab plane and 67.7 along c, with a harmonic mean of 20.3."]}, "run_times": {"this_property": ["r²SCAN single point with band energies, 2 runs (8 atoms, 432 k-points): 10 s (bands at 72 k-points) and 14 s (bands at 132 k-points) on 4 vCPUs (AMD EPYC).", "r²SCAN single point with band energies, 3 runs (8 atoms, 432 k-points, bands at 320 k-points): 8 to 13 s each on 16 vCPUs (AMD EPYC), summing to 31 s.", "BoltzTraP2, band interpolation and Boltzmann transport, 3 runs (8 atoms, 5 bands): from 7 s (132 irreducible k-points) to 8 s (72 irreducible k-points) on 4 vCPUs (Intel Xeon), summing to 22 s.", "Together these used 11 vCPU-minutes."]}}